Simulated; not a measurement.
{"formula": "Sb2S3", "space_group": "Pnma", "property": "a dopant's or impurity's charge states, levels and formation energy", "of": {"defect": "Sn on Sb's site", "site": ["Sb", "4c", 0.3524, 0.25, 0.9652]}, "series": ["Guests on Sb's site in Sb2S3 (Pnma)", "Sn on Sb's site in different crystals"], "results": {"r²SCAN+rVV10": {"method": {"name": "r²SCAN+rVV10 supercell at one k-point, searched from several starting structures in PBEsol, corrected for its size, and set against HSE06's band edges, with the energies of the states that are stable or nearly so from a larger supercell of 120 atoms at four k-points", "program": "VASP 6.6.1 for the supercells and the alignment of the band edges, and our DFT code for the host's permittivities, gap in HSE06 and competing phases, with our own scripts for the search, the relaxations and the size correction", "known_error": "As it's run here, 23 levels of single acceptors were 0.20 eV from measured ones on average, or 48% of their mean depth, and mostly too deep. It gave no value for 1 more, which may be the harder ones. The tests of the method as it's run here weren't blind: the calculation, and our rules for which values count, were refined after results on those cases had been seen, though nothing was fitted to them. With earlier builds and no larger supercell, a blind test missed our pass mark on 15 acceptors, whose depths were 0.20 eV from measured ones on average (75% of the mean depth), and mostly too large. Formation energies were checked only for 8 interstitial 3d metals in Si, and were 0.43 eV (16%) from measured ones on average, and mostly too low.", "formation_energies": "They are VASP's, all lowered by 0.01 eV, which is our DFT code's difference from it on single points at a charge of −1, each with its own elements. That is because VASP's PAW files here are lighter."}, "values": {"host_band_gap_in_HSE06_eV": 1.83, "stable_charges": [1, -1], "further_charges_may_be_stable": true, "transition_levels": [{"charges": "+1/-1", "above_valence_band_eV": 0.66, "below_conduction_band_eV": 1.17}], "formation_energy_with_fermi_level_at_valence_band_top_eV": {"+1": -0.08, "0": 0.67, "-1": 1.24}, "formation_energy_with_fermi_level_in_mid_gap_eV": 0.33, "growth_for_these_energies": {"favours_the_defect": "most", "chemical_potentials_from_elements_at_0_K_eV": {"Sn": -0.52, "Sb": -0.01}, "in_equilibrium_with": ["solid SnS from the Materials Project", "solid SnS₂ from the Materials Project"]}}, "bader_charges": {"method": "Bader's partition of r²SCAN+rVV10's density in our DFT code, on VASP's structures and spins, in units of e. They are usually much smaller than formal charges.", "by_the_cell's_charge": {"+1": {"guest": 1.61, "atom_that_it_replaces": 1.29, "nearest_neighbours": [{"element": "S", "count": 5, "mean_charge": -0.83, "in_the_perfect_crystal": -0.86}]}, "−1": {"guest": 1.1, "atom_that_it_replaces": 1.29, "nearest_neighbours": [{"element": "S", "count": 5, "mean_charge": -0.9, "in_the_perfect_crystal": -0.86}]}}}, "second_code": {"method": "Our DFT code repeated the stable states in r²SCAN+rVV10 as single points on VASP's structures and spins, with its own PAW files and its own energies of the elements. It then searched each for a lower electronic state, with the spin free and the atoms held. The structures, the band edges, any change in a larger supercell and any hydrogen-like estimate are taken from the first calculation, so those aren't checked.", "levels_above_valence_band": {"(+1/−1)": {"VASP_eV": 0.66, "dft_eV": 0.67, "difference_as_percent_of_the_gap": 0.4}}, "formation_energy_from_the_elements_in_mid_gap": {"VASP_eV": -0.16, "dft_eV": -0.18, "difference_as_percent": -7.9}, "search_by_charge": {"+1": "It found no state more than 0.05 eV lower.", "−1": "It found no state more than 0.05 eV lower."}}, "g0w0": {"method": "Our DFT code ran G₀W₀ from r²SCAN, without spin–orbit coupling, on the host's own cell, with a k-mesh of 4×2×2, and on the defect's closed shells, with the supercell's 60 sites and one k-point. A closed shell's quasiparticle gives the level with the atoms held, and our own code corrects that for the cell's size, taking its charge as a point. VASP's energy of the relaxation that follows is added where an electron leaves, and subtracted where one arrives. A level that takes several electrons at once is the mean of its steps. These levels weren't converged in the cell's size or checked against measurements, and a d or f level can depend strongly on the functional from which G₀W₀ starts.", "host's_gap_eV": 1.91, "levels": {"(+1/−1)": {"r²SCAN+rVV10's_level_as_percent_of_HSE06's_gap": 36, "G₀W₀'s_level_above_its_valence_band_eV": 0.64, "as_percent_of_its_gap": 34, "steps": [{"from_charge": 1, "to_charge": 0, "G₀W₀'s_level_with_the_atoms_held_eV": 1.51, "r²SCAN+rVV10's_relaxation_energy_eV": 0.71, "change_in_a_larger_supercell_eV": 0.01}, {"from_charge": -1, "to_charge": 0, "G₀W₀'s_level_with_the_atoms_held_eV": 0.12, "r²SCAN+rVV10's_relaxation_energy_eV": 0.36, "change_in_a_larger_supercell_eV": -0.01}]}}}}, "HSE06": {"method": {"name": "HSE06 supercell at one k-point, with the atoms relaxed from where r²SCAN+rVV10 left them after a search in PBEsol, and corrected for its size, with r²SCAN+rVV10's changes of energy in a larger supercell of 120 atoms at four k-points", "program": "Our DFT code, after the semilocal runs in VASP 6.6.1, with our own scripts for the search, the relaxations and the size correction", "known_error": "As it's run here, 22 levels of single acceptors were 0.12 eV from measured ones on average, or 29% of their mean depth. It gave no value for 2 more, which may be the harder ones. The tests of the method as it's run here weren't blind: the calculation, and our rules for which values count, were refined after results on those cases had been seen, though nothing was fitted to them."}, "values": {"host_band_gap_eV": 1.84, "stable_charges": [1, -1], "transition_levels": [{"charges": "+1/-1", "above_valence_band_eV": 0.64, "below_conduction_band_eV": 1.19}]}}, "DD-RSH-CAM": {"method": {"name": "DD-RSH-CAM supercell at one k-point, with the atoms relaxed from where r²SCAN+rVV10 left them after a search in PBEsol, and corrected for its size, with r²SCAN+rVV10's changes of energy in a larger supercell of 120 atoms at four k-points", "program": "Our DFT code, after the semilocal runs in VASP 6.6.1, with our own scripts for the search, the relaxations and the size correction", "known_error": "As it's run here, 20 levels of single acceptors were 0.53 eV from measured ones on average, or 122% of their mean depth, and mostly too deep. We count that as a miss. It gave no value for 4 more, which may be the harder ones. The tests of the method as it's run here weren't blind: the calculation, and our rules for which values count, were refined after results on those cases had been seen, though nothing was fitted to them."}, "values": {"host_band_gap_eV": 1.81, "stable_charges": [1, -1], "transition_levels": [{"charges": "+1/-1", "above_valence_band_eV": 0.66, "below_conduction_band_eV": 1.16}]}}}, "formation_energy_from_the_elements_in_mid_gap": {"about": "The guest comes from its element at 0 K, and any atom that it replaces returns to its own, so no compound limits their chemical potentials. The Fermi level is in the middle of HSE06's gap, and each method has its own lowest charge there. The elements have r²SCAN's structures and magnetic orders in each method, but for weak moments and moves worth under 0.05 eV, and any change that r²SCAN found in a larger supercell is added in each. Unless it's noted otherwise, the r²SCAN and rev-vdW-DF2 values are VASP's, shifted by our DFT code's difference from it on single points in r²SCAN. The HSE06 value comes from the same code and supercells as its levels, with no dispersion forces. The rev-vdW-DF2 value comes from single points in VASP on r²SCAN's structures and spins, at each charge within 0.5 eV of the lowest in r²SCAN. HSE06's and rev-vdW-DF2's formation energies haven't been checked against measurements.", "r²SCAN+rVV10": {"program": "VASP, shifted towards our DFT code", "charge": -1, "energy_eV": -0.18}, "HSE06": {"program": "our DFT code", "charge": -1, "energy_eV": -0.14, "by_charge_with_fermi_level_at_valence_band_top_eV": {"+1": -0.51, "−1": 0.78}}, "rev-vdW-DF2": {"program": "VASP, shifted towards our DFT code", "charge": -1, "energy_eV": -0.24}, "agreement": {"on_the_sign": "they agree", "spread_eV": 0.1, "spread_as_percent_of_the_mean_size": 54}}, "explaining_quantities": {"about": "These are for the first supercell, and the charges that came out stable, except those whose energy is only an estimate. Each functional relaxes from the last one's structure, and stops once it's predicted to gain under 8 meV more (16 in r²SCAN, after its first step), so distances may be a few hundredths of an Å off its own minimum, or still the last one's. One k-point can split bonds that should be equal, by as much as 6% for a soft centre in a narrow gap, and so a splitting of that size doesn't show a real distortion. A guest's move off its site may be false too. Orbitals are Kohn–Sham ones at the supercell's one k-point, which misses the band edges, and count from that functional's own valence-band top with no correction for the cell's charge, so they aren't transition levels. The nearest atoms needn't all be bonded.", "host_band_edges_on_r²SCAN+rVV10's_structure_with_the_mean_potentials_aligned": {"r²SCAN+rVV10": {"valence_band_top_eV": 0.0, "conduction_band_bottom_eV": 1.45}, "HSE06": {"valence_band_top_eV": -0.23, "conduction_band_bottom_eV": 1.6}}, "host_static_permittivity_in_r²SCAN_principal_values": [11.1, 76.5, 126.2], "r²SCAN+rVV10": {"moments_and_shares": "within VASP's atomic spheres", "nearest_atoms_of_the_replaced_atom_Å": {"S": [2.47, 2.68, 2.68, 2.84, 2.84]}, "by_charge": {"+1": {"nearest_atoms_Å": {"S": [2.41, 2.53, 2.54, 2.59, 2.61]}, "guest_off_its_site_Å": 0.53, "largest_move_of_a_host_atom_Å": 0.47, "the_cell's_moment_μB": 0, "highest_filled_orbital": {"eV": -0.13, "percent_on_the_guest": 0}, "lowest_empty_orbital": {"eV": 1.03, "percent_on_the_guest": 37}}, "-1": {"no_atom_moved_in_this_functional": true, "nearest_atoms_Å": {"S": [2.63, 2.81, 2.81, 2.89, 2.91, 3.27, 3.28]}, "guest_off_its_site_Å": 0.22, "largest_move_of_a_host_atom_Å": 0.11, "the_cell's_moment_μB": 0, "highest_filled_orbital": {"eV": 0.14, "percent_on_the_guest": 26}, "lowest_empty_orbital": {"eV": 1.79, "percent_on_the_guest": 0}}}}, "HSE06": {"moments_and_shares": "Hirshfeld's and Voronoi's, in our DFT code", "nearest_atoms_of_the_replaced_atom_Å": {"S": [2.44, 2.67, 2.67, 2.82, 2.83]}, "by_charge": {"+1": {"nearest_atoms_Å": {"S": [2.39, 2.52, 2.52, 2.58, 2.58]}, "guest_off_its_site_Å": 0.55, "largest_move_of_a_host_atom_Å": 0.5, "the_cell's_moment_μB": 0, "highest_filled_orbital": {"eV": -0.18, "percent_on_the_guest": 0}, "lowest_empty_orbital": {"eV": 1.53, "percent_on_the_guest": 27}}, "-1": {"nearest_atoms_Å": {"S": [2.61, 2.82, 2.82, 2.88, 2.9]}, "guest_off_its_site_Å": 0.22, "largest_move_of_a_host_atom_Å": 0.12, "the_cell's_moment_μB": 0, "highest_filled_orbital": {"eV": 0.11, "percent_on_the_guest": 20}, "lowest_empty_orbital": {"eV": 2.2, "percent_on_the_guest": 0}}}}, "DD-RSH-CAM": {"moments_and_shares": "Hirshfeld's and Voronoi's, in our DFT code", "nearest_atoms_of_the_replaced_atom_Å": {"S": [2.44, 2.67, 2.67, 2.82, 2.83]}, "by_charge": {"+1": {"nearest_atoms_Å": {"S": [2.4, 2.52, 2.52, 2.58, 2.59]}, "guest_off_its_site_Å": 0.55, "largest_move_of_a_host_atom_Å": 0.5, "the_cell's_moment_μB": 0, "highest_filled_orbital": {"eV": -0.19, "percent_on_the_guest": 0}, "lowest_empty_orbital": {"eV": 1.53, "percent_on_the_guest": 27}}, "-1": {"nearest_atoms_Å": {"S": [2.62, 2.82, 2.82, 2.88, 2.9]}, "guest_off_its_site_Å": 0.22, "largest_move_of_a_host_atom_Å": 0.12, "the_cell's_moment_μB": 0, "highest_filled_orbital": {"eV": 0.11, "percent_on_the_guest": 20}, "lowest_empty_orbital": {"eV": 2.18, "percent_on_the_guest": 0}}}}}, "structure": {"host": {"relaxed_in": "r²SCAN+rVV10", "relaxed_by": "our DFT code", "cell": {"a": 11.467, "b": 3.841, "c": 11.223}, "sites": [["Sb", "4c", 0.029, 0.25, 0.1735], ["Sb", "4c", 0.3524, 0.25, 0.9652], ["S", "4c", 0.0497, 0.25, 0.6223], ["S", "4c", 0.2047, 0.25, 0.3092], ["S", "4c", 0.3759, 0.25, 0.561]], "starting_structure": "a calculated one from the Materials Project"}, "defect_in_r²SCAN+rVV10": {"supercell_vectors_Å": [[0.0, 0.0, -11.223], [0.0, -11.467, 0.0], [-11.522, 0.0, 0.0]], "the_16_nearest_atoms_from_the_guest_by_charge_Å": {"+1": [["S", -0.01, 2.2, -0.97], ["S", -1.8, -1.06, -1.43], ["S", 1.79, -1.05, -1.46], ["S", 1.75, 0.6, 1.82], ["S", -1.77, 0.6, 1.82], ["Sb", -1.92, 3.0, 0.99], ["Sb", 1.93, 3.0, 0.99], ["Sb", 1.89, 0.98, -3.1], ["S", 1.83, -3.03, 1.32], ["Sb", -1.95, 0.98, -3.1], ["Sb", 3.83, -0.48, 0.25], ["Sb", -3.84, -0.48, 0.27], ["S", -1.99, -3.06, 1.33], ["S", 3.85, 1.8, -0.74], ["S", -0.03, -0.14, -4.32], ["S", -3.87, 1.8, -0.74]], "-1": [["S", 0.01, 2.39, -1.1], ["S", -1.99, -0.55, -1.9], ["S", 1.99, -0.57, -1.9], ["S", -1.96, 1.32, 1.67], ["S", 1.97, 1.32, 1.68], ["S", 1.92, -2.46, 0.96], ["S", -1.95, -2.45, 0.96], ["Sb", -3.83, 0.16, -0.17], ["Sb", 3.83, 0.15, -0.18], ["Sb", 1.89, 3.5, 0.56], ["Sb", -1.88, 3.51, 0.56], ["S", 0.0, -1.53, 3.72], ["Sb", 1.91, 1.45, -3.36], ["Sb", -1.93, 1.46, -3.37], ["Sb", -0.01, -3.55, 2.2], ["Sb", 0.02, 2.24, 3.88]]}}}, "notes": {"on all the methods": ["Charges from +1 to −1 were calculated, in a supercell of 60 atoms whose images lie 11.2 Å apart. There, at one mean-value k-point, away from Γ, VASP relaxed 40 defect structures with PBEsol, and then, with r²SCAN+rVV10, the best at each charge that the defect held. A relaxation stops, often at its first step in the second functional, once it is predicted to gain under 4 meV more in the first or 8 meV in the second (16 after its first step), and that gain is counted. One that runs out of steps may have up to 50 meV left. The size correction (after Kumagai and Oba) uses a static permittivity of 11 to 126 by axis. Of the structures in PBEsol, 12 began from random distortions on the reported site, at charges of +1, 0 and −1. Where PBEsol left other forms near the best there, the lowest few were relaxed in r²SCAN+rVV10 too. Last, three in PBEsol began from the best structure of a nearby charge. That stage found no clearly lower state that is counted. Each of two sites of Sb had its own search through the charges. The numbers here are for the site Sb2, on which the defect costs least in r²SCAN+rVV10, to within 0.05 eV, at a charge of +1.", "The levels on the other site are only for information, and are from r²SCAN+rVV10's energies in the first supercell, counted from HSE06's valence-band top. On Sb1 it costs 0.04 eV less in mid-gap, and has (+1/−1) at 0.58 eV.", "Only the nearest neighbours are listed, so longer bonds may be left out.", "An element's sites are numbered in the order in which the structure lists them.", "Every value leaves out spin–orbit coupling, which in r²SCAN+rVV10 narrows the host's gap by 0.06 eV (4%).", "The host was relaxed with its symmetry kept. On a coarser k-mesh that both codes took, VASP's gap with the supercell's PAW files differs from our DFT code's in HSE06 by −0.042 eV (−2.3%), and in DD-RSH-CAM by −0.082 eV (−4.5%). The conduction-band bottom is set by our DFT code's gap, so depths below it from VASP's cells would change by as much against VASP's own.", "DD-RSH-CAM's share of exact exchange comes from the electronic permittivity in r²SCAN, and wasn't made self-consistent. Fitted to the screening in the random-phase approximation on r²SCAN's bands, its inverse range is 1.24 Å⁻¹.", "The search can still miss a lower structure. In 91 settled defects of a random sample, twelve further random starting structures at each charge that they held lowered the least energy at some Fermi level by over 0.1 eV in 11, in r²SCAN's first supercell. The median of those falls was 0.4 eV (17% of the gap), and the largest 1.9 eV. Counting unstable charges too, 27 of 424 states fell by over 0.1 eV. This record's values include no such further random structures.", "To scale any error here, 0.1 eV is 5.5% of this crystal's gap in HSE06. The tests and other runs of ours that the methods' notes cite mostly used earlier builds of the programs."], "on r²SCAN+rVV10": ["Aligned by the mean electrostatic potential, HSE06's valence-band top lies 0.23 eV below r²SCAN+rVV10's, and its conduction-band bottom 0.15 eV above r²SCAN+rVV10's, whose gap is 1.45 eV with the supercell's settings. Unless it is said below, a deep level stays put while those edges move, so its depth changes by that edge's shift.", "With r²SCAN+rVV10, VASP also relaxed the states that are stable or nearly so in a larger supercell, of 120 atoms whose images lie 16.0 Å apart, and corrected them likewise. That changed their energies by 0.00 eV at +1, +0.01 eV at 0, 0.00 eV at 0 with the hole trapped and 0.00 eV at −1. In that cell they and the perfect crystal were last relaxed with four k-points in place of one, which by itself changed their energies by up to 0.01 eV, except that a state with a trapped or a widely spread carrier kept one, and takes that change from a state without it. The results include those changes, while the structures and the relaxation that follows a capture are the first cell's. Any other charge takes the change of the nearest one that was repeated without a trapped carrier. Counting from the valence-band top, the first cell alone gave (+1/−1) at 0.66 eV.", "The level (+1/−1) takes more than one electron at once, but there the charge 0 lies 0.09 eV higher, so near that a negative U isn't shown.", "At a charge of −1, it has 5 S at 2.63 to 2.91 Å, where Sb had 5 S at 2.47 to 2.84 Å. At a charge of +1, it has 5 S at 2.41 to 2.61 Å, where Sb had 5 S at 2.47 to 2.84 Å, and lies 0.5 Å off the site.", "The atoms then move, by 4.3 amu^½ Å in mass-weighted distance, and give 0.45 eV to phonons, so the emission peaks at 0.80 eV. Of that relaxation, 0.14 eV is the correction for the cell's size, mostly for the ions' polarisation beyond it. The motion and its forces are only those within the cell. By the forces that set off that motion, the phonons' mean energy is 24 meV, and so the Huang–Rhys factor is 19. That makes the band 0.25 eV wide at half its height in the cold, and 0.37 eV at 300 K. The two states' parabolas cross 0.36 eV up, which is the classical barrier to capture without light. Any error in HSE06's gap passes into these energies. That isn't among the levels above, since the state at a charge of 0 misses being stable by 0.09 eV where it comes nearest. In that state, with one unpaired electron and 34% of the atoms' spin on one Sn, it has 5 S at 2.52 to 2.79 Å, where Sb had 5 S at 2.47 to 2.84 Å. Stiff modes rule the phonons' mean energy, so the Huang–Rhys factor is a lower bound. In our tests of an earlier version of this method in GaN, emission peaks were 0.15 to 0.9 eV too low, or 4 to 26% of its gap.", "With the Fermi level less than 0.08 eV above the valence-band top, or less than 0.58 eV below the conduction-band bottom, its energy is below zero, so it would form until it had pushed the Fermi level back.", "The chemical potentials rest on energies at 0 K in r²SCAN+rVV10, by our DFT code, of the elements, the host and any competing phases, each relaxed within its symmetry and searched for lower magnetic states in small cells. Those phases were picked from lists of known and predicted crystals by earlier calculations and learned potentials' estimates, so one may have been missed. Unmeasured cells that seem to be only the host with a little of the guest weren't counted."], "on HSE06": ["Our DFT code then relaxed the perfect cell and four of the defect's structures in HSE06, on the same lattice but without dispersion forces. The perfect cell's atoms moved by up to 0.03 Å, which gained 0.14 eV, and the defect's structures were given the same moves beforehand. The valence-band top and the gap of 1.84 eV are HSE06's by our DFT code for the crystal's own cell, whose atoms were relaxed likewise, but on a k-mesh and with its symmetry kept. That widened the gap by 0.01 eV.", "At each structure's end our DFT code searched for a lower electronic state, with the net spin free. The atoms were held in that search, so it can miss a state that is lower only once they have moved. For the states that count it found none more than 0.03 eV lower.", "With r²SCAN+rVV10, VASP also relaxed the states that are stable or nearly so in a larger supercell, of 120 atoms whose images lie 16.0 Å apart, and corrected them likewise. That changed their energies by 0.00 eV at +1, +0.01 eV at 0 and 0.00 eV at −1. In that cell they and the perfect crystal were last relaxed with four k-points in place of one, which by itself changed their energies by up to 0.01 eV, except that a state with a trapped or a widely spread carrier kept one, and takes that change from a state without it. HSE06 wasn't run in that cell, and its energies at those charges are given the same changes. Any other charge takes the change of the nearest one that was repeated without a trapped carrier. Where its own hole is spread and not trapped, that state takes the change of the one without it.", "As the Fermi level rises through the gap, the defect's charge goes from +1 to −1. (+1/−1) lies 0.64 eV above the valence-band top and 1.19 eV below the conduction-band bottom. It takes more than one electron at once (negative U), and there the charge 0 lies 0.15 eV higher.", "Counting from the valence-band top, the study from r²SCAN+rVV10's energies, in HSE06's gap of 1.83 eV on r²SCAN's structure, has (+1/−1) at 0.66 eV.", "At a charge of −1, it has 5 S at 2.61 to 2.90 Å, where Sb had 5 S at 2.43 to 2.83 Å. At a charge of +1, it has 5 S at 2.39 to 2.58 Å, where Sb had 5 S at 2.43 to 2.83 Å, and lies 0.6 Å off the site.", "The defect's own relaxation in HSE06 gained 0.02 eV at +1, 0.01 eV at 0 and 0.01 eV at −1.", "The following capture's numbers are only for information, and aren't settled, since one of its two states isn't counted as stable. At a charge of 0 the defect can capture an electron from the conduction-band bottom, which frees 1.35 eV. The atoms then move, by 4.6 amu^½ Å in mass-weighted distance, and give 0.60 eV to phonons, so the emission peaks at 0.75 eV. Of that relaxation, 0.14 eV is the correction for the cell's size, mostly for the ions' polarisation beyond it. The motion and its forces are only those within the cell. By the forces that set off that motion, the phonons' mean energy is 26 meV, and so the Huang–Rhys factor is 23. That makes the band 0.29 eV wide at half its height in the cold, and 0.43 eV at 300 K. The two states' parabolas cross 0.23 eV up, which is the classical barrier to capture without light. Any error in HSE06's gap passes into these energies. This capture is at the level (0/−1), 0.49 eV above the valence-band top and 1.35 eV below the conduction-band bottom. That isn't among the levels above, since the state at a charge of 0 misses being stable by 0.15 eV where it comes nearest. In that state, with one unpaired electron and 32% of the atoms' spin on one Sn, it has 5 S at 2.49 to 2.75 Å, where Sb had 5 S at 2.43 to 2.83 Å."], "on DD-RSH-CAM": ["Our DFT code then relaxed the perfect cell and four of the defect's structures in DD-RSH-CAM, on the same lattice but without dispersion forces. The perfect cell's atoms moved by up to 0.03 Å, which gained 0.10 eV, and the defect's structures were given the same moves beforehand. The valence-band top and the gap of 1.81 eV are DD-RSH-CAM's by our DFT code for the crystal's own cell, whose atoms were relaxed likewise, but on a k-mesh and with its symmetry kept. That widened the gap by 0.01 eV. DD-RSH-CAM's share of exact exchange falls from 100% at short range to 9% at long range, which is the inverse of the crystal's electronic permittivity, and is half way between at 0.4 Å.", "At each structure's end our DFT code searched for a lower electronic state, with the net spin free. The atoms were held in that search, so it can miss a state that is lower only once they have moved. For the states that count it found none more than 0.03 eV lower.", "With r²SCAN+rVV10, VASP also relaxed the states that are stable or nearly so in a larger supercell, of 120 atoms whose images lie 16.0 Å apart, and corrected them likewise. That changed their energies by 0.00 eV at +1, +0.01 eV at 0 and 0.00 eV at −1. In that cell they and the perfect crystal were last relaxed with four k-points in place of one, which by itself changed their energies by up to 0.01 eV, except that a state with a trapped or a widely spread carrier kept one, and takes that change from a state without it. DD-RSH-CAM wasn't run in that cell, and its energies at those charges are given the same changes. Any other charge takes the change of the nearest one that was repeated without a trapped carrier. Where its own hole is spread and not trapped, that state takes the change of the one without it.", "As the Fermi level rises through the gap, the defect's charge goes from +1 to −1. (+1/−1) lies 0.66 eV above the valence-band top and 1.16 eV below the conduction-band bottom. It takes more than one electron at once (negative U), and there the charge 0 lies 0.15 eV higher.", "Counting from the valence-band top, the study from r²SCAN+rVV10's energies, in HSE06's gap of 1.8 eV, has (+1/−1) at 0.66 eV. That puts (+1/−1) 1.17 eV below HSE06's conduction-band bottom.", "At a charge of −1, it has 5 S at 2.62 to 2.90 Å, where Sb had 5 S at 2.44 to 2.83 Å. At a charge of +1, it has 5 S at 2.40 to 2.59 Å, where Sb had 5 S at 2.44 to 2.83 Å, and lies 0.5 Å off the site.", "The defect's own relaxation in DD-RSH-CAM gained 0.01 eV at +1, 0.01 eV at 0 and 0.01 eV at −1.", "The following capture's numbers are only for information, and aren't settled, since one of its two states isn't counted as stable. At a charge of 0 the defect can capture an electron from the conduction-band bottom, which frees 1.30 eV. The atoms then move, by 4.5 amu^½ Å in mass-weighted distance, and give 0.57 eV to phonons, so the emission peaks at 0.73 eV. Of that relaxation, 0.14 eV is the correction for the cell's size, mostly for the ions' polarisation beyond it. The motion and its forces are only those within the cell. By the forces that set off that motion, the phonons' mean energy is 25 meV, and so the Huang–Rhys factor is 23. That makes the band 0.28 eV wide at half its height in the cold, and 0.42 eV at 300 K. The two states' parabolas cross 0.23 eV up, which is the classical barrier to capture without light. Any error in DD-RSH-CAM's gap passes into these energies. This capture is at the level (0/−1), 0.51 eV above the valence-band top and 1.30 eV below the conduction-band bottom. That isn't among the levels above, since the state at a charge of 0 misses being stable by 0.15 eV where it comes nearest. In that state, with one unpaired electron and 31% of the atoms' spin on one Sn, it has 5 S at 2.49 to 2.76 Å, where Sb had 5 S at 2.44 to 2.83 Å."]}, "run_times": ["HSE06 single point, with a search for lower states, in our DFT code, 2 runs (60 atoms): 132 to 151 s each on 8 vCPUs (AMD EPYC, Intel Xeon).", "HSE06 relaxation, with a search for lower states, in our DFT code (60 atoms): 11 s on one H100.", "HSE06 band edges of the host in our DFT code, 2 runs (20 atoms): 21 to 49 s each on 16 vCPUs (AMD EPYC, Intel Xeon).", "HSE06 relaxation of the host's own cell in our DFT code (20 atoms): 162 s on 8 vCPUs (Intel Xeon).", "HSE06 relaxation, with a search for lower states, in our DFT code, 4 runs (60 atoms): 227 to 844 s each on 8 vCPUs (AMD EPYC, Intel Xeon).", "DD-RSH-CAM single point, with a search for lower states, in our DFT code, 2 runs (60 atoms): 86 to 189 s each on 8 vCPUs (AMD EPYC).", "DD-RSH-CAM relaxation, with a search for lower states, in our DFT code, 5 runs (60 atoms): 157 to 1,437 s each on 8 vCPUs (AMD EPYC, Intel Xeon).", "DD-RSH-CAM band edges of the host in our DFT code, 2 runs (20 atoms): 25 to 55 s each on 16 vCPUs (AMD EPYC, Intel Xeon).", "DD-RSH-CAM relaxation of the host's own cell in our DFT code (20 atoms): 129 s on 8 vCPUs (AMD EPYC).", "HSE06 single point of a reference in our DFT code, 2 runs (2 atoms): 12 to 18 s each on 8 vCPUs (AMD EPYC).", "r²SCAN+rVV10 single point, with a search for lower states, in our DFT code, 3 runs (60 atoms): 41 to 120 s each on 8 vCPUs (AMD EPYC, Intel Xeon).", "r²SCAN+rVV10 single point of a reference in our DFT code, 2 runs (2 atoms): 3 to 6 s each on 8 vCPUs (AMD EPYC, Intel Xeon).", "G₀W₀ of the host in our DFT code (20 atoms): 67 s on 16 vCPUs (Intel Xeon).", "G₀W₀ of a doped supercell in our DFT code, 2 runs (60 atoms): 60 to 84 s each on 16 vCPUs (AMD EPYC, Intel Xeon)."]}